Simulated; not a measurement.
{"formula": "KMgSb", "space_group": "P4/nmm", "property": "Mössbauer parameters", "of": {"nucleus": "121Sb"}, "method": {"name": "r²SCAN+rVV10", "program": "dft", "known_error": "In our tests its isomer shifts missed 16 measured ones by 0.5 mm/s on average, and its quadrupole couplings missed 83 measured ones of various elements, three of them Sb's, by 10% in the median."}, "notes": ["The parameters are for atoms at rest. Velocities are for the γ ray of 37.13 keV. The coupling is eQVzz, for the ground level's tabulated quadrupole moment Q of −543 mb (Stone, IAEA, INDC(NDS)-0833, 2021).", "The isomer shift is against InSb, from the density at the nucleus by a straight line that is fitted to the measured shifts of 16 sites. In our tests that line put InSb itself at +0.47 mm/s, and not at zero. How well it ranks similar crystals hasn't been tested.", "Spin–orbit coupling is left out, which can move the gradients at and beside Sb. In our tests it moved some heavy elements' by next to nothing, and Bi's in Bi₂Se₃ by over half.", "The remaining notes are on the crystal's structure and ground state.", "The gap in r²SCAN+rVV10 is typically 20 to 30% too narrow, by our tests.", "With spin–orbit coupling a gap in r²SCAN+rVV10 is usually too narrow, so it needn't be nearer the real one than the gap without."], "values": {"sites": {"Sb": {"isomer_shift_mm_per_s": 1.25, "quadrupole_coupling_mm_per_s": -0.6, "Vzz_1e21_V_per_m2": 1.37, "asymmetry": 0, "Vzz_axis": "along c"}}}, "structure": {"origin_choice": 2, "cell": {"a": 4.798, "c": 8.18}, "sites": [["K", "2c", 0.25, 0.25, 0.353], ["Mg", "2a", 0.75, 0.25, 0], ["Sb", "2c", 0.25, 0.25, 0.7987]], "relaxed_in": "r²SCAN+rVV10", "starting_structure": "a measured one from the Crystallography Open Database"}, "ground_state": {"method": "r²SCAN+rVV10", "program": "dft", "energy_above_hull_meV_per_atom": 0, "magnetic_order": "none"}, "notes_on_the_results": {"notes": ["By Löwdin's projections, Sb's valence shell holds 1.77 s and 4.91 p electrons, of which the p orbital along the axis of Vzz holds 1.64 electrons, and the two across it 1.63 each on average. These counts move charge from anions to cations, so they compare only between sites with like neighbours, and to about 0.03 electron. In our tests an imbalance of under 0.2 electron followed the gradient poorly. In a few test crystals an s electron was worth about −19 mm/s of shift, and a p electron +1."]}, "run_times": {"this_property": ["r²SCAN+rVV10 single point with electric field gradients (6 atoms, 192 k-points): 9 s on 4 vCPUs (AMD EPYC).", "r²SCAN+rVV10 single point (6 atoms, 192 k-points): 11 s on 4 vCPUs (AMD EPYC).", "Together these used 80 vCPU-seconds."]}}